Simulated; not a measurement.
{"property": "migration barrier, by several methods", "host": "ZnS", "host_structure": "zinc-blende", "defect": "interstitial H", "charge": -1, "unpaired_electrons": 0, "definition": "The highest point of the lowest path that was found on which the guest can travel without end in at least one direction, counted from the defect's lowest form (a form is a relaxed local minimum), at a fixed charge and spin. As for diffusion in equilibrium, the path needn't pass through that form, though a guest that starts there has to get out of it first. The guest may take a host atom's site while that atom stays beside it (within 3.3 Å for the lowest form, unless the path has a lower one, and about 4.7 Å on the way, or 0.3 Å more in the larger cell). It leaves out the energy to form the defect, and any trapping at others. That path is r²SCAN's, for travel in all three dimensions. A rough first look in r²SCAN tried the charges +1 and −1. This one was taken as the lowest of those over part of the gap. It needn't be the stable one at a given Fermi level.", "in_every_method": "The structures are r²SCAN's, in fixed supercells on the host's r²SCAN lattice, and the other methods' values are at those. A method shares the doubts of those that it builds on. There is no zero-point, thermal or spin–orbit term, and the two functionals have no added dispersion term. The values are for supercells with no spin polarisation, and a state with opposite moments on two parts of the defect can be lower. A charged cell has a uniform background, and no correction, which would nearly cancel in a barrier.", "check_against_measurements": "Only the two functionals were set against measurements of anything like this defect. The search can miss a lower form or path, which no later method would mend, and a measured barrier can include trapping or be along a harder direction.", "methods": [{"method": "r²SCAN", "program": "dft", "how": "Plane-wave PAW DFT, on the host's r²SCAN lattice, with the supercell fixed and all atoms free. Forms were relaxed from many starts and joined by climbing-image elastic bands, in r²SCAN at 420 eV, in 64 sites with 2×2×2 k-points. The search then went on from its low forms and hops in 216 sites with one mean-value k-point. In all it took 35 relaxations and 35 bands in r²SCAN. r²SCAN's barrier is from single points on the deciding structures, at 520 eV with 2×2×2 k-points. Those runs were made earlier, and aren't among the times below.", "known_error": "It missed 10 loosely measured barriers of interstitials, most in nitrides, by 0.43 eV on average (at worst 1.15 too low).", "barrier_eV": 1.11}, {"method": "HSE06", "program": "dft", "how": "r²SCAN's value, plus the change from r²SCAN to HSE06 in self-consistent single points, in 64 sites at 520 eV with 2×2×2 k-points.", "known_error": "With its own structures it did about as well as r²SCAN on those.", "barrier_eV": 1.09}, {"method": "RPA+ on r²SCAN's orbitals", "program": "dft", "how": "r²SCAN's value, plus the change from r²SCAN to exact exchange with random-phase correlation and a local short-range correction, evaluated once on r²SCAN's orbitals. That is for the whole cell of 64 sites at 500 eV, without the cores' correlation, at the one k-point (½, ½, 0).", "known_error": "It wasn't checked on this sort of defect, and was no nearer than r²SCAN to other guests' measured barriers. Another k-point moved its change by up to 0.24 eV in a test with a small gap, and by 0.03 or less in four others.", "barrier_eV": 1.05, "each_run_with_its_scf": ["12.7 minutes on 32 vCPUs, with 18 GiB", "16.9 minutes on 32 vCPUs, with 18 GiB"]}, {"method": "RPA+ on HSE06's orbitals", "program": "dft", "how": "HSE06's value, plus the change from HSE06 to exact exchange with random-phase correlation and a local short-range correction, evaluated once on HSE06's orbitals. That is for the whole cell of 64 sites at 500 eV, without the cores' correlation, at the one k-point (½, ½, 0).", "known_error": "It wasn't checked on this sort of defect, and was no nearer than r²SCAN to other guests' measured barriers. Other k-points moved its change by up to 0.05 eV in five hops in Si and Ge.", "barrier_eV": 1.07, "each_run_with_its_scf": ["19.2 minutes on 32 vCPUs, with 23 GiB", "18.7 minutes on 32 vCPUs, with 23 GiB"]}, {"method": "CCSD(T) embedded in RPA+", "program": "dft", "how": "The value in RPA+ on HSE06's orbitals, plus the change when coupled cluster with singles, doubles and perturbative triples replaces it for 58 electrons on and around 1 H, 4 Zn and 2 S, in the same cell and at the same k-point. It keeps about 8 to 11 virtual natural orbitals for each occupied one, with an MP2 correction for more. The rest of the crystal stays in RPA+.", "known_error": "It wasn't checked on this sort of defect, and was no nearer than r²SCAN to other guests' measured barriers. A larger region or more virtual orbitals moved it by up to 0.03 eV in five simple closed-shell hops.", "barrier_eV": 1.07, "each_run_with_its_scf_and_rpa": ["45.5 minutes on 32 vCPUs, with 40 GiB", "45.1 minutes on 32 vCPUs, with 40 GiB"]}], "warnings_in_those_runs": {"correlation_precision": "With these settings, the correlated method runs partly below double precision."}, "structures": {"about": "r²SCAN's places in the smaller cell, in Å, of the atoms near the change, at the minimum and then at the saddle, where like atoms are paired by nearness. The saddle needn't lie beside the minimum, so the arrows needn't show a single hop, and an atom's periodic image may be nearer to the guest than the place that is shown. A star marks CCSD(T)'s region.", "unit_cell_ang": [[5.389, 0.0, 0.0], [0.0, 5.389, 0.0], [0.0, 0.0, 5.389]], "supercell_ang": [[0.0, -10.778, 0.0], [-10.778, 0.0, 0.0], [0.0, 0.0, -10.778]], "atoms": ["H* 0.00 0.00 0.00 → 1.23 0.66 -1.34", "Zn* 0.97 -1.05 -1.05 → 1.23 -0.95 -1.35", "Zn* 0.97 1.05 1.06 → 1.31 1.28 1.31", "Zn* -1.43 1.32 -1.33 → -1.43 1.28 -1.43", "Zn* -1.43 -1.33 1.33 → -1.45 -1.35 1.33", "S* 2.79 0.00 0.00 → 2.88 -0.08 0.31", "S* -0.15 0.04 -2.80 → -0.43 -0.08 -3.00", "Zn 4.00 1.37 -1.37 → 3.88 1.28 -1.26", "Zn 1.25 1.36 -4.08 → 1.14 1.28 -4.00", "S -0.15 2.80 -0.04 → -0.11 2.63 -0.01", "S 2.59 2.69 -2.70 → 2.56 2.63 -2.68", "S -0.15 -0.04 2.80 → -0.11 0.00 2.69", "S -0.15 -2.80 0.04 → -0.06 -2.58 -0.06", "S -2.84 0.00 0.00 → -2.81 0.00 -0.01"]}, "run_times": ["r²SCAN single point, in the DFT code, 2 runs (65 atoms): 16 to 19 s each on 16 vCPUs (AMD EPYC).", "HSE06 single point, in the DFT code, 2 runs (65 atoms): 112 to 117 s each on 16 vCPUs (AMD EPYC).", "RPA+ single point on r²SCAN's orbitals, in the DFT code, 2 runs (65 atoms): 765 to 1,015 s each on 32 vCPUs (AMD EPYC).", "RPA+ single point on HSE06's orbitals, in the DFT code, 2 runs (65 atoms): 1,122 to 1,157 s each on 32 vCPUs (AMD EPYC).", "CCSD(T) within RPA+ single point on HSE06's orbitals, in the DFT code, 2 runs (65 atoms): 2,711 to 2,731 s each on 32 vCPUs (AMD EPYC)."]}